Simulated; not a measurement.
{"formula": "TlCoTc2O8", "space_group": "C2/m", "property": "plasma frequency and Fermi velocity", "method": {"name": "r²SCAN+U (U = 2.3 eV on Co)", "program": "The DFT code and BoltzTraP2 26.3.1", "known_error": "In our tests on 28 metals, its plasma frequencies missed the measured ones by 13% in the median and were mostly too high, most of all in the magnets Fe and FeSn, at 1.7 and 2.6 times the measured."}, "notes": ["BoltzTraP2 interpolated the bands from 6325 irreducible k-points. The sums over the Fermi surface are at 300 K, without spin–orbit coupling. The plasma frequency is Drude's, unscreened. All electrons are taken to have one mean free path λ, which isn't calculated. Correlations that make electrons heavier are left out.", "These figures depend on the U, and this method can leave a real Mott insulator metallic.", "These are the figures of the magnetic order that is given, and can change much with that order.", "The remaining notes are on the crystal's structure and ground state.", "r²SCAN+U can choose the wrong magnetic order, or give one to a crystal that really has none."], "caution": "The crystal's structure or ground state is in some doubt; see the notes after the results.", "structure": {"cell": {"a": 8.94, "b": 5.759, "c": 7.934, "beta": 95.75}, "sites": [["Tl", "2a", 0, 0, 0], ["Co", "2c", 0, 0, 0.5], ["Tc", "4i", 0.3737, 0, 0.7124], ["O", "4i", 0.2205, 0, 0.5597], ["O", "4i", 0.3143, 0, 0.9116], ["O", "8j", 0.0187, 0.2509, 0.3128]], "relaxed_in": "r²SCAN+U (U = 2.3 eV on Co)", "starting_structure": "a calculated one from the Alexandria database"}, "values": {"plasma_frequency_eV": 0.59, "rms_fermi_velocity_1e5_m_per_s": 1.02, "resistivity_times_mean_free_path_1e-16_ohm_m2": 158, "lowest_plasma_frequency_eV": 0.46, "highest_plasma_frequency_eV": 0.72, "resistivity_times_mean_free_path_along_best_axis_1e-16_ohm_m2": 115, "resistivity_times_mean_free_path_along_worst_axis_1e-16_ohm_m2": 212, "spin_polarisation_of_current_percent": -100}, "ground_state": {"method": "r²SCAN+U", "program": "dft", "energy_above_hull_meV_per_atom": 56, "magnetic_order": "ferromagnetic"}, "notes_on_the_results": {"notes": ["The plasma frequency is 0.72 eV at 12° from the normal to the bc plane, 0.55 along b and 0.46 at 12° from c, with a root mean square of 0.59.", "The resistivity times λ is 115 × 10⁻¹⁶ Ω m² at 13° from the normal to the bc plane, 179 along b and 212 at 13° from c, with a harmonic mean of 158.", "The mean plasma frequency is 0.00 eV for the majority spin and 0.59 eV for the minority spin, which add in squares. In these sums the two spins have 0.00 and 0.22 states per eV and atom. With one relaxation time, the current's spin polarisation is 100%, in favour of the minority spin.", "The remaining notes are on the crystal's structure and ground state.", "The ground state's Fermi level lies about 0.2 eV above a gap of about 1.6 eV, with 1 electron between them for every 12 atoms.", "The crystal comes out as a metal with its U, which suits insulators: a U favours moments, and an order of charges or orbitals that would open a gap can be missed."]}, "run_times": {"this_property": ["r²SCAN+U single point with band energies, 18 runs (12 atoms, 480 k-points, spin-polarised): from 36 s (bands at 791 k-points) to 1.8 min (bands at 763 k-points) on 16 vCPUs, summing to 21 min.", "BoltzTraP2, band interpolation and Boltzmann transport, 4 runs (12 atoms, 6 bands): from 2 s (113 irreducible k-points) to 28 s (2,288 irreducible k-points) on 4 vCPUs (AMD EPYC), summing to 40 s.", "BoltzTraP2, band interpolation and Boltzmann transport (12 atoms, 6 bands, 6,325 irreducible k-points): 1.7 min on 32 vCPUs (AMD EPYC).", "Together these used 6.5 vCPU-hours."]}}